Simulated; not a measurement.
{"material": "amorphous Al₇₅Mg₂₅ oxynitride with 10% N", "family": "silicate glasses and oxynitrides", "design": {"base": "Al", "second": "Mg", "second_percent": 25, "third": null, "third_percent": 0, "fourth": null, "fourth_percent": 0, "nitrogen": 10}, "nominal_atomic_percent": {"Al": 32.47, "Mg": 10.82, "N": 5.67, "O": 51.03}, "method": "One cell of this glass, which learned potentials quenched from the melt and DFT then relaxed. One cell's values scatter about the glass's. Springs kept the hot anions from pairing. So fast a quench leaves more disorder than a real glass has, and the composition may really crystallise or unmix. VASP then calculated the cells in r²SCAN+rVV10 at one k-point, without spin. A cell counts as relaxed if no force is over 0.15 eV/Å. A learned potential proposes how the ions follow a strain or a field, and directions in which it slides are pinned. That can leave one cell's modulus a fifth too high. The moduli are Voigt's averages, an upper bound. Neighbours are counted within 1.32 times the cation's usual distance to its three nearest anions, and their means are over the cations. The mean bond length averages each kind of bond's median. The formation energy is from the elements' crystals and molecules, whose runs had their own cutoff and k-meshes, with no correction. The electrons' responses are plain r²SCAN's. The spectrum is of independent electrons on a finer mesh, with the empty bands raised by HSE06's shift. Tauc's line is fitted where α is 30,000 to 200,000 per cm, and no gap is given where it ends well below the cells' lowest transitions. The index is at 633 nm, from ε∞ in a finite field, with that spectrum's dispersion.", "check_against_measurements": {"summary": "Against measurements on dense films and bulk glasses of oxides and oxynitrides, this method's mean error, and its root-mean-square error in a change, were: density 1% low and 5% (45 cases); Young's modulus 18% low and 21% (29 cases); index 1% high and 3% (34 cases); dielectric constant κ 3% low and 37% (76 cases); Tauc gap 13% low and 23% (31 cases, and 1 with no value). Over amorphous materials of all sorts, they were 1% high and 2% for 50 bond lengths, and 1% high and 13% for 53 coordination numbers. No formation energy or thermal conductivity was compared.", "properties": {"density": {"bar": "met", "least_change_taken_as_resolved": "12%"}, "Young's modulus": {"bar": "missed, with an error in a change of 21% (23% among films), against a bar of 11% and 64% for predicting no change", "least_change_taken_as_resolved": "26%"}, "refractive index": {"bar": "missed, with an error in a change of 4.1% among films, against a bar of 3.5% and 19% for predicting no change", "least_change_taken_as_resolved": "7%"}, "dielectric constant κ": {"bar": "missed, with an error in a change of 37% (45% among films), against a bar of 15% and 90% for predicting no change", "least_change_taken_as_resolved": "45%"}, "Tauc gap": {"bar": "missed, with an error in a change of 23%, against a bar of 9% and 39% for predicting no change", "least_change_taken_as_resolved": "26%"}, "mean bond length": {"bar": "missed, with an error in a change of 2.7% among films, against a bar of 2% and 22% for predicting no change", "least_change_taken_as_resolved": "4%"}, "mean coordination number": {"bar": "missed, with an error in a change of 13% (15% among films), against a bar of 10% and 69% for predicting no change", "least_change_taken_as_resolved": "17%"}}}, "atoms_in_the_cell": {"Al": 31, "Mg": 10, "N": 5, "O": 49}, "density_g_per_cm3": 3.101, "youngs_modulus_gpa": 145.107, "mean_coordination": 4.488, "mean_bond_length_angstrom": 1.865, "formation_energy_ev_per_atom": -2.963, "static_dielectric_constant": 9.83, "refractive_index": 1.72, "tauc_gap_ev": 4.689, "bulk_modulus_gpa": 101.378, "shear_modulus_gpa": 57.516, "electronic_dielectric_constant": 2.903, "hse06_gap_between_levels_at_gamma_ev": 4.186, "failures": [], "structure_from_the_learned_potential": {"cubic_cell_side_angstrom": 10.129, "positions_angstrom": {"Al": [[9.855, 7.104, 0.824], [2.659, 10.063, 3.966], [7.518, 4.989, 7.762], [10.055, 9.409, 3.371], [0.657, 1.345, 6.269], [2.924, 0.044, 8.141], [5.116, 1.776, 7.615], [8.031, 1.031, 8.272], [0.21, 4.558, 4.588], [5.156, 9.537, 2.077], [6.994, 8.254, 9.555], [0.798, 4.331, 1.508], [4.719, 5.761, 8.639], [7.312, 1.014, 2.603], [7.844, 8.098, 3.174], [2.934, 4.796, 4.014], [6.63, 2.874, 10.125], [2.273, 0.194, 0.874], [4.236, 8.049, 9.933], [7.827, 5.382, 0.801], [5.419, 3.979, 5.932], [1.862, 5.574, 9.517], [7.403, 5.397, 3.785], [7.86, 2.783, 5.5], [9.827, 6.804, 7.885], [9.465, 1.398, 0.821], [4.777, 7.411, 4.282], [2.719, 3.932, 7.002], [8.034, 10.101, 5.425], [3.949, 2.017, 3.024], [7.589, 7.581, 5.774]], "Mg": [[2.579, 7.475, 2.293], [4.8, 4.958, 1.683], [5.026, 8.505, 7.153], [0.353, 7.264, 4.912], [9.932, 3.431, 8.217], [5.248, 0.436, 5.099], [2.542, 6.926, 6.785], [0.051, 9.588, 8.862], [3.39, 2.876, 9.794], [0.476, 2.1, 3.278]], "N": [[2.993, 5.442, 8.074], [4.325, 9.088, 3.696], [6.663, 7.029, 4.186], [8.139, 6.596, 7.195], [8.878, 8.696, 4.694]], "O": [[7.53, 4.371, 9.524], [8.853, 1.032, 6.59], [8.298, 3.571, 7.072], [1.584, 5.572, 5.18], [3.604, 1.366, 4.625], [7.331, 1.264, 4.416], [3.084, 0.948, 9.661], [5.079, 3.558, 0.278], [2.491, 1.065, 2.405], [9.225, 0.678, 2.611], [0.29, 5.271, 8.617], [3.769, 6.241, 3.29], [5.956, 2.29, 6.184], [9.402, 8.054, 2.269], [5.76, 4.843, 7.464], [3.91, 3.718, 2.916], [9.485, 5.358, 1.294], [6.799, 4.149, 4.839], [6.81, 5.006, 2.154], [3.276, 8.467, 8.479], [5.645, 8.997, 0.388], [7.651, 1.905, 1.088], [3.741, 4.203, 5.531], [4.278, 6.293, 0.228], [9.117, 5.754, 4.225], [5.684, 7.381, 8.602], [1.342, 4.144, 3.228], [7.839, 7.079, 0.408], [1.319, 0.282, 7.506], [8.028, 9.503, 8.818], [3.291, 8.881, 1.136], [4.237, 7.279, 5.927], [3.758, 2.787, 7.865], [4.411, 0.247, 7.15], [0.963, 0.669, 4.636], [1.519, 8.599, 3.588], [0.581, 0.065, 0.541], [9.469, 3.022, 4.679], [6.673, 9.193, 6.122], [1.492, 6.499, 0.956], [9.36, 1.736, 9.143], [6.926, 9.407, 2.526], [0.11, 2.757, 1.494], [5.379, 1.213, 2.347], [0.746, 7.602, 6.754], [2.023, 4.057, 0.273], [1.183, 2.996, 6.781], [6.474, 1.748, 8.731], [10.111, 7.753, 9.343]]}}, "structure_relaxed_by_dft": {"cubic_cell_side_angstrom": 10.117, "positions_angstrom": {"Al": [[9.834, 7.088, 0.837], [2.664, 10.04, 3.96], [7.511, 4.982, 7.754], [10.052, 9.406, 3.386], [0.652, 1.344, 6.257], [2.92, 0.04, 8.125], [5.111, 1.765, 7.604], [8.027, 1.032, 8.262], [0.208, 4.563, 4.57], [5.168, 9.536, 2.076], [6.985, 8.244, 9.544], [0.8, 4.336, 1.5], [4.712, 5.735, 8.642], [7.312, 1.021, 2.597], [7.845, 8.082, 3.164], [2.933, 4.795, 4.011], [6.615, 2.87, 10.11], [2.268, 0.187, 0.871], [4.228, 8.032, 9.923], [7.805, 5.374, 0.805], [5.411, 3.962, 5.929], [1.842, 5.562, 9.49], [7.383, 5.389, 3.781], [7.858, 2.783, 5.495], [9.811, 6.803, 7.877], [9.46, 1.402, 0.822], [4.771, 7.413, 4.272], [2.715, 3.928, 6.991], [8.025, 10.098, 5.413], [3.942, 2.015, 3.022], [7.58, 7.58, 5.763]], "Mg": [[2.567, 7.451, 2.286], [4.785, 4.952, 1.683], [5.025, 8.492, 7.153], [0.346, 7.259, 4.917], [9.93, 3.426, 8.21], [5.238, 0.432, 5.102], [2.54, 6.918, 6.774], [0.059, 9.561, 8.843], [3.381, 2.869, 9.774], [0.479, 2.103, 3.272]], "N": [[2.991, 5.431, 8.066], [4.325, 9.089, 3.68], [6.65, 7.026, 4.18], [8.127, 6.594, 7.184], [8.863, 8.68, 4.695]], "O": [[7.507, 4.368, 9.514], [8.85, 1.032, 6.583], [8.289, 3.56, 7.071], [1.579, 5.576, 5.171], [3.596, 1.361, 4.623], [7.34, 1.279, 4.403], [3.09, 0.938, 9.647], [5.063, 3.564, 0.261], [2.491, 1.053, 2.401], [9.223, 0.677, 2.606], [0.274, 5.266, 8.593], [3.767, 6.236, 3.286], [5.956, 2.272, 6.173], [9.41, 8.05, 2.274], [5.754, 4.831, 7.456], [3.896, 3.712, 2.909], [9.459, 5.344, 1.297], [6.792, 4.142, 4.84], [6.787, 4.996, 2.156], [3.27, 8.455, 8.47], [5.635, 8.982, 0.394], [7.642, 1.909, 1.084], [3.736, 4.196, 5.521], [4.279, 6.281, 0.24], [9.099, 5.752, 4.203], [5.671, 7.366, 8.605], [1.347, 4.148, 3.221], [7.826, 7.076, 0.423], [1.318, 0.281, 7.49], [8.022, 9.491, 8.81], [3.262, 8.853, 1.121], [4.226, 7.296, 5.915], [3.757, 2.782, 7.848], [4.401, 0.242, 7.132], [0.956, 0.662, 4.626], [1.527, 8.585, 3.59], [0.578, 0.071, 0.525], [9.469, 3.023, 4.678], [6.656, 9.199, 6.111], [1.481, 6.446, 0.973], [9.35, 1.745, 9.134], [6.93, 9.4, 2.529], [0.107, 2.762, 1.503], [5.379, 1.225, 2.341], [0.747, 7.61, 6.755], [1.995, 4.031, 0.238], [1.185, 2.987, 6.772], [6.468, 1.739, 8.72], [10.113, 7.733, 9.347]]}}, "run_times": ["melt and quench on the learned potential PET-MAD-S 1.6 (with VASP's single points, to correct its pressure), 6 runs (95 to 99 atoms): 6,005 to 6,644 s each on 4 vCPUs (AMD EPYC).", "r²SCAN+rVV10 relaxation in VASP, 6 runs (95 to 99 atoms): 159 to 301 s each on 16 vCPUs (AMD EPYC, Intel Xeon).", "r²SCAN response to a field in VASP, 4 runs (95 to 99 atoms): 329 to 717 s each on 16 vCPUs (AMD EPYC, Intel Xeon).", "r²SCAN+rVV10 force constants in VASP, 4 runs (95 to 99 atoms): 362 to 778 s each on 16 vCPUs (AMD EPYC).", "r²SCAN+rVV10 elastic constants in VASP, 6 runs (95 to 99 atoms): 520 to 1,151 s each on 16 vCPUs (AMD EPYC, Intel Xeon).", "HSE06 levels in VASP, 4 runs (95 to 99 atoms): 70 to 164 s each on 16 vCPUs (AMD EPYC, Intel Xeon).", "r²SCAN optical spectrum in VASP, 4 runs (95 to 99 atoms): 358 to 478 s each on 16 vCPUs (AMD EPYC, Intel Xeon)."]}